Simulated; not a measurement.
{"fragment": "RhH(PF3)4", "formula": "RhP4HF12", "covered_by": "CO*, 9 in the cell, or 5.7 a nm²", "face": "Rh(111)", "about": "Part of a network of reactions for the thermal atomic layer deposition of Rh on itself. The slab was cut from the crystal at rev-vdW-DF2's lattice (a = 3.811 Å), and is 6.6 Å thick, with its lowest 50% of atoms held. In rev-vdW-DF2's tests of this slab with Cl, CO and an adatom, a finer k-mesh than the energies' moved an energy of adsorption by up to 0.01 eV (0.6%), a wider cell (where the site was the same) by 0.04 eV (2.1%), and more held layers by 0.06 eV (3.0%), where the percentages are of those energies' mean size. The clean slab has no moment in rev-vdW-DF2, but r²SCAN+rVV10 has a magnetic state that is 3 meV an atom lower, which isn't used.", "method": "Plane-wave PAW DFT in our DFT code. rev-vdW-DF2 made the structures and vibrations, from starts that learned potentials proposed, and r²SCAN+rVV10, optB88-vdW and RPBE are single points on those structures. optB88-vdW is close kin to rev-vdW-DF2, so their agreement shows little. RPBE has no dispersion, so it binds large fragments too weakly, to the slab and to each other. A star marks what is adsorbed. Energies are electronic, with no zero-point energy unless they say so. PET-MAD ran with D3 dispersion. The slab is Rh100, with its lowest 50 atoms held, in a cell of 1.57 nm² by 27.5 Å, with a dipole correction. Its k-mesh is 2×2 shifted for structures and 3×3 for energies, which are extrapolated from a Gaussian smearing of 0.2 eV. Each energy had a search for lower electronic states. rev-vdW-DF2's also tested for a magnet, and the other methods have spin only where it found one. In a bond or a structure the slab's atoms are marked (s) and the layer's (l), and z is from the slab's highest atom under the layer alone. Atoms count as bonded within 1.22 times the sum of their covalent radii plus 0.1 Å, and hollows of different stacking aren't told apart. Wavenumbers are with the slab held still, so by the reduced mass the stretch of a bond to one of its atoms is too low, by up to about half where that atom is much the lighter. The layer is held still too, so the stretch of a heavy atom's bond to one of its light atoms can be several times too low. The layer's copies are spectators, and whatever the equation names is added to them. Every structure has that same count, which stay whole on the slab but are arranged anew, and its energy is taken against the layer alone, as its own search arranged it, which needn't be the lowest way. What is added can squeeze the spectators into the rest of a small cell, which can cost more than on a wide face at this coverage. Only a metal atom that is added, bare or in a complex, may bond to spectators, and not if one of its ligands is their like. Any other bond to one counts as another species, and so as another step. Whether such a layer would form, or last at a process's temperature, isn't tested here.", "the_layer_alone_in_rev-vdW-DF2": {"copies_by_their_bonds": {"C to 3 Rh": 9}}, "known_errors": ["Against 9 binding energies of H, O and small molecules on Ru, Rh and Ir, derived from measurements, the mean absolute error was 0.33 eV (29% of the mean size) in rev-vdW-DF2, 0.49 (43%) in r²SCAN+rVV10, 0.33 (29%) in optB88-vdW and 0.29 (25%) in RPBE. In rev-vdW-DF2, all of them were too strong. RPBE's error is mostly that of NH₃ and two alkanes, which it binds too weakly or not at all. In rev-vdW-DF2, 7 differences between them of over 0.2 eV (0.61 on average) were 25% off, and 100% had the right sign. So rev-vdW-DF2 missed our pass mark (0.2 eV and 25%, with differences under 50% off and 85% right in sign). Trends between faces are barely tested. No measured case had a halogen, a precursor or a large ligand, or was on Mo or a compound.", "In all 26 whole reactions that were checked against tabulated enthalpies (of metal halides, carbonyls and RuO₄), all four methods put the way from the gaseous precursor to the film too far uphill, by a mean 1.6 to 1.9 eV a molecule (47% to 57% of the mean size). Their spread doesn't show this error, and how it's shared among the steps is unknown.", "That check is of clean faces. Among spectators only two values were checked, water's binding among O on Ru and CO's barrier to burning among O on Rh (with 0.44 of a layer, against the measured 0.5), and the mean absolute error was 0.18 eV (20% of the mean size) in rev-vdW-DF2, 0.33 (37%) in r²SCAN+rVV10, 0.18 (21%) in optB88-vdW and 0.27 (30%) in RPBE. These are too few for a pass.", "A lower arrangement may exist. A fragment that is no step's reactant has seldom had such a start.", "Of 161 random states and tops on covered faces, a search twice as long from another seed found one lower by over 0.1 eV for 29 (18%), by 1.12 eV at most, and only a higher one for 25. It found one for 1 of the 2 that had none.", "In 14 random cases with no spin in the narrower cells, VASP's r²SCAN+rVV10 gave the saddles' heights over their two ends within 0.008 eV of this program's on average (1.0% of their mean size), and 0.04 eV at worst."], "search": "The learned potential PET-MAD relaxed 56 starts, and then 32 changes to the lowest. The starts brought the free molecule down onto the layer or into a hole in it, or took its poses from the clean face, so a lower form may lie behind a barrier. Some were set aside, as it broke up (3 starts). Another learned potential relaxed the lowest again. DFT relaxed 6 of the proposed structures. The given state is from one that was taken from the path of a step.", "reaction": "RhH(PF3)4(g) → RhH(PF3)4*", "its_energy_eV": {"covered": {"rev-vdW-DF2": -1.1, "r²SCAN+rVV10": -2.26, "optB88-vdW": -1.36, "RPBE": 2.22, "range": "4.48 eV, 258% of their mean size (1.16 eV without RPBE)", "signs": "differ, but only by RPBE's"}}, "in_rev-vdW-DF2": {"bonded": "Rh to 3 Rh; P to 1 Rh (×3); F to 1 Rh (×3); H to 3 Rh", "bonded_on_the_clean_face": "Rh to 3 Rh; P to 1 Rh (×3); H to 3 Rh", "bonds_to_the_slab_Å": {"Rh1–Rh(s)": [2.85, 2.86, 2.86], "P7–Rh(s)": [2.3], "F9–Rh(s)": [2.38], "F10–Rh(s)": [2.39], "P11–Rh(s)": [2.3], "P15–Rh(s)": [2.3], "F17–Rh(s)": [2.39], "H18–Rh(s)": [1.77, 1.78, 1.78]}, "own_bonds_Å": {"Rh1–P3": 2.23, "F2–P3": 1.56, "P3–F4": 1.56, "P3–F5": 1.56, "Rh1–P7": 2.41, "F6–P7": 1.58, "P7–F8": 1.59, "P7–F9": 1.67, "Rh1–P11": 2.42, "F10–P11": 1.67, "P11–F12": 1.58, "P11–F13": 1.59, "Rh1–P15": 2.41, "F14–P15": 1.59, "P15–F16": 1.58, "P15–F17": 1.67, "Rh1–H18": 1.82}, "bader_charge_e": -0.23, "bader_charges_e": {"Rh1": -0.04, "F2": -0.78, "P3": 2.51, "F4": -0.78, "F5": -0.78, "F6": -0.78, "P7": 2.27, "F8": -0.78, "F9": -0.77, "F10": -0.77, "P11": 2.27, "F12": -0.78, "F13": -0.78, "F14": -0.78, "P15": 2.27, "F16": -0.78, "F17": -0.77}, "work_function_eV": {"the_layer_alone": 6.86, "with_it": 6.58}, "wavenumbers_cm-1": "44 44 46 57 60 61 79 83 83 99 99 105 135 136 138 156 164 165 178 179 184 201 201 211 234 234 249 317 318 321 361 361 384 385 385 487 492 493 504 573 576 590 762 762 771 824 830 831 852 874 874 1096 1238 1249", "to_the_nearest_spectators_Å": ["F14–O(l) 2.77", "F8–O(l) 2.77", "F13–O(l) 2.78"]}, "notes": ["RhH(PF3)4* is bound differently on the clean face (Rh to 3 Rh; P to 1 Rh (×3); H to 3 Rh), so the two faces' values are of unlike states."], "run_times": ["a search for a fragment's layers with the learned potential PET-MAD (162 atoms): 3,281 s on 16 vCPUs (AMD EPYC).", "anneals by molecular dynamics, and relaxations with a learned potential, and not DFT (118 atoms): 119 s on one shared H100.", "relaxations with a learned potential, and not DFT, 2 runs (118 to 136 atoms): 2 s each on one shared H100.", "rev-vdW-DF2 relaxation of a slab in our DFT code, 10 runs (118 to 136 atoms): 148 to 2,115 s each on 16 vCPUs (AMD EPYC, Intel Xeon).", "rev-vdW-DF2 single point on a slab in our DFT code, with a search for lower electronic states, 3 runs (118 atoms): 60 to 1,902 s each on 16 vCPUs (AMD EPYC, Intel Xeon).", "a search for a fragment's poses with the learned potential PET-MAD (118 atoms): 1,886 s on 16 vCPUs (AMD EPYC).", "a search for a fragment's poses among spectators with the learned potential PET-MAD (136 atoms): 939 s on 16 vCPUs (Intel Xeon).", "r²SCAN+rVV10 single point on a slab in our DFT code, with a search for lower electronic states, 2 runs (118 to 136 atoms): 494 to 1,789 s each on 16 vCPUs (AMD EPYC, Intel Xeon).", "optB88-vdW single point on a slab in our DFT code, with a search for lower electronic states, 2 runs (118 to 136 atoms): 173 to 214 s each on 16 vCPUs (AMD EPYC, Intel Xeon).", "RPBE single point on a slab in our DFT code, with a search for lower electronic states, 2 runs (118 to 136 atoms): 120 to 326 s each on 16 vCPUs (AMD EPYC, Intel Xeon).", "a run of our DFT code that needed more memory (136 atoms): 1,168 s on 16 vCPUs (Intel Xeon).", "rev-vdW-DF2 single point on a slab in our DFT code, with a search for lower electronic states (136 atoms): 1,280 s on 32 vCPUs (Intel Xeon).", "rev-vdW-DF2 force constants of an adsorbate by finite differences in our DFT code, 3 runs (136 atoms): 1,727 to 6,652 s each on 16 vCPUs (AMD EPYC, Intel Xeon)."]}